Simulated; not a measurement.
{"step": "CH3NH2* → CH3* + NH2*", "face": "Ir(111)", "about": "Part of a network of reactions for the thermal atomic layer deposition of Ir on itself. The slab was cut from the crystal at rev-vdW-DF2's lattice (a = 3.859 Å), and is 11.1 Å thick, with its lowest 67% of atoms held. In rev-vdW-DF2's tests of this slab with Cl, CO and an adatom, a finer k-mesh than the energies' moved an energy of adsorption by up to 0.02 eV (1.0%), a wider cell (where the site was the same) by 0.05 eV (2.3%), and more held layers by 0.06 eV (2.9%), where the percentages are of those energies' mean size.", "method": "Plane-wave PAW DFT in our DFT code. rev-vdW-DF2 made the structures and vibrations, from starts that learned potentials proposed, and r²SCAN+rVV10, optB88-vdW and RPBE are single points on those structures. optB88-vdW is close kin to rev-vdW-DF2, so their agreement shows little, and RPBE has no dispersion, so it binds large fragments too weakly. A star marks what is adsorbed. Each fragment is alone in its cell on a clean face, where a film that grows is crowded and rough. Energies are electronic, with no zero-point energy unless they say so. The slab is Ir96, with its lowest 64 atoms held, in a cell of 1.03 nm² by 27.5 Å, with a dipole correction. Its k-mesh is 2×2 shifted for structures and 3×3 shifted for energies, which are extrapolated from a Gaussian smearing of 0.2 eV. Each energy had a search for lower electronic states. rev-vdW-DF2's also tested for a magnet, and the other methods have spin only where it found one. Wavenumbers are with the slab held still, so by the reduced mass the stretch of a bond to one of its atoms is too low, by up to about half where that atom is much the lighter. Reactants and products are each at their lowest found, and apart, from runs that aren't among those timed here. Free molecules and solids were relaxed in rev-vdW-DF2 too, in cells and meshes of their own, and each method has one cutoff for them and the slab. Atoms count as bonded within 1.22 times the sum of their covalent radii plus 0.1 Å, and hollows of different stacking aren't told apart.", "search": "The learned potential PET-MAD began 18 scans and 40 guesses with the bonds half made, and refined the lowest, which it also tried at 24 other places. Another learned potential climbed from 32 copies of the lowest tops. DFT tried 2 of the lowest paths, and a lower one may exist. Moves between sites and conformers are taken to be faster than the step. One calculator jumped between all these structures, which is the likely cause of any warning on its trajectory's energy.", "known_errors": ["Against 15 barriers of small molecules on Ru, Rh, Ir and NiAl, derived from measurements (three are those of functionals that match molecular beams, one of them RPBE), the mean absolute error was 0.41 eV (46% of the mean size) in rev-vdW-DF2, 0.50 (55%) in r²SCAN+rVV10, 0.35 (39%) in optB88-vdW and 0.16 (18%) in RPBE. On average rev-vdW-DF2 put the 7 from the gas 0.56 eV (77%) too low, the 5 splittings on the surface 0.29 eV (31%) too low and the 3 recombinations 0.28 eV (22%) too high. In rev-vdW-DF2, 29 differences between them of over 0.2 eV (0.87 on average) were 58% off, and 86% had the right sign. So rev-vdW-DF2 missed our pass mark (0.2 eV and 25%, with differences under 50% off and 85% right in sign). RPBE met it. Trends between faces are barely tested. No measured case had a halogen, a precursor or a large ligand, or was on Mo or a silicide.", "A random 162 steps were searched again on PET-MAD alone, about three times as hard and from another seed. In rev-vdW-DF2 its top was over 0.1 eV lower (about 14% of a typical barrier) in 24, and that much higher in 11. Only 10 of the lower ones were converged saddles that lead to the products, and those were at most 0.5 eV lower.", "As a test of the program alone, VASP made r²SCAN+rVV10 single points on the same structures for 1099 steps of smaller fragments without spin. Its barriers differed from our DFT code's by a mean 0.004 eV (0.6% of their mean size), and by at most 0.03."], "outcome": "The top is a saddle that was converged on DFT's forces, with a negative curvature along its mode. DFT relaxations from its two sides gave the structures before and after it. Those could stop at 0.05 eV/Å, so either may be a shelf and no true minimum.", "top_above_the_reactants_eV": {"rev-vdW-DF2": 2.52, "r²SCAN+rVV10": 2.65, "optB88-vdW": 2.53, "RPBE": 2.65, "range": "0.13 eV, 5% of their mean size (0.13 eV without RPBE)"}, "top_above_the_free_molecule_eV": {"rev-vdW-DF2": 0.99, "r²SCAN+rVV10": 0.91, "optB88-vdW": 1.01, "RPBE": 1.9, "range": "0.99 eV, 82% of their mean size (0.10 eV without RPBE)", "signs": "agree"}, "reaction_energy_eV": {"rev-vdW-DF2": 0.23, "r²SCAN+rVV10": 0.17, "optB88-vdW": 0.24, "RPBE": 0.35, "range": "0.18 eV, 73% of their mean size (0.07 eV without RPBE)", "signs": "agree"}, "rates": {"about": "By transition-state theory, at kT/h over the highest in free energy of the top and the two sides, with no tunnelling, diffusion or count of equivalent paths. Where two fragments meet, a constant is per site, and is to be multiplied by both coverages. The adsorbate's atoms vibrate harmonically on a rigid slab, with imaginary modes and those under 50 cm⁻¹ raised to that, which understates the entropy of what is loosely bound.", "°C": [200, 300, 400], "forward": {"rev-vdW-DF2_zero_point_change_to_the_top_eV": -0.14, "rev-vdW-DF2_prefactor_over_the_top_at_300_°C_per_s": "1.9e+13", "log10_rate_constant_per_s": {"rev-vdW-DF2": [-12.1, -7.6, -4.4], "r²SCAN+rVV10": [-13.5, -8.7, -5.4], "optB88-vdW": [-12.3, -7.8, -4.5], "RPBE": [-13.6, -8.8, -5.4], "range": [1.5, 1.2, 1.0], "range_without_RPBE": [1.4, 1.1, 1.0]}}, "backward": {"rev-vdW-DF2_zero_point_change_to_the_top_eV": -0.02, "rev-vdW-DF2_prefactor_over_the_top_at_300_°C_per_s": "1.2e+13", "log10_rate_constant_per_s": {"rev-vdW-DF2": [-11.2, -6.9, -3.9], "r²SCAN+rVV10": [-13.2, -8.6, -5.3], "optB88-vdW": [-11.2, -6.9, -3.9], "RPBE": [-11.3, -7.0, -4.0], "range": [2.0, 1.7, 1.4], "range_without_RPBE": [2.0, 1.7, 1.4]}}, "from_the_gas": {"about": "Of an ideal gas that is trapped at every collision, and then either leaves or takes this step, on 15 sites a nm².", "collisions_per_site_and_s_at_10_Pa": [14000.0, 13000.0, 12000.0], "log10_chance_per_collision": {"rev-vdW-DF2": [-13.9, -11.9, -10.5], "r²SCAN+rVV10": [-13.0, -11.3, -10.0], "optB88-vdW": [-14.1, -12.1, -10.7], "RPBE": [-23.6, -20.0, -17.4], "range": [10.6, 8.7, 7.4], "range_without_RPBE": [1.1, 0.8, 0.7]}}}, "in_rev-vdW-DF2": {"apart": {"CH3NH2*": "N to 1 Ir", "CH3*": "C to 1 Ir", "NH2*": "N to 2 Ir"}, "along_the_path": {"before": {"eV_against_the_top_on_the_structures_mesh": -2.48, "parting_C1–N5_Å": 1.48, "bonded": "N to 1 Ir"}, "top": {"eV_against_the_top_on_the_structures_mesh": 0.0, "parting_C1–N5_Å": 1.93, "bonded": "N to 2 Ir"}, "after": {"eV_against_the_top_on_the_structures_mesh": -1.9, "parting_C1–N5_Å": 2.89, "bonded": "C to 2 Ir; H to 1 Ir; N to 2 Ir"}}, "at_the_top": {"bonds_to_the_slab_Å": {"N5–Ir(s)": [2.14, 2.29]}, "own_bonds_Å": {"C1–H2": 1.09, "C1–H3": 1.09, "C1–H4": 1.1, "N5–H6": 1.02, "N5–H7": 1.02}, "bader_charge_e": 0.09, "bader_charges_e": {"C1": -0.01, "H2": 0.05, "H3": 0.05, "H4": 0.09, "N5": -0.91, "H6": 0.4, "H7": 0.4}, "work_function_eV": {"clean": 5.75, "with_it": 4.59}, "d_band_centre_of_the_bonded_atoms_when_clean_eV": -2.13, "largest_move_of_a_slab_atom_Å": 0.19, "wavenumbers_cm-1": "678i 92i 114 125 183 216 396 654 746 874 922 964 1170 1355 1382 1455 2929 3057 3130 3317 3432", "structure_Å": "C1 0.00 0.00 2.74; H2 -0.19 -0.90 3.32; H3 -0.16 0.94 3.26; H4 0.98 -0.03 2.25; N5 -1.72 -0.02 1.85; H6 -2.06 0.84 2.30; H7 -2.06 -0.86 2.32; Ir(s) -3.11 -0.01 0.03; Ir(s) -0.37 0.00 0.19"}}, "notes": ["No barrier was sought between the gas and its adsorbed state."], "doubts": ["Some of these results are doubtful; see the notes after them."], "notes_on_the_results": {"doubts": ["The top has a second imaginary mode, of 92i cm⁻¹, so a lower structure may lie near."]}, "run_times": ["a search for a fragment's poses with the learned potential PET-MAD (103 atoms): 193 s on 16 vCPUs (AMD EPYC).", "a search for a step's saddles with the learned potential PET-MAD (103 atoms): 2,879 s on 16 vCPUs (AMD EPYC).", "rev-vdW-DF2 search for a saddle and its ends in our DFT code, with the learned potential PET-MAD choosing the steps, 2 runs (103 atoms): 867 to 1,268 s each on 16 vCPUs (AMD EPYC).", "rev-vdW-DF2 relaxation of a slab in our DFT code (96 atoms): 58 s on 16 vCPUs (AMD EPYC).", "rev-vdW-DF2 single point on a slab in our DFT code, with a search for lower electronic states, 3 runs (96 to 103 atoms): 30 to 792 s each on 16 vCPUs (AMD EPYC).", "r²SCAN+rVV10 single point on a slab in our DFT code, with a search for lower electronic states, 2 runs (96 to 103 atoms): 206 to 332 s each on 16 vCPUs (AMD EPYC).", "optB88-vdW single point on a slab in our DFT code, with a search for lower electronic states, 2 runs (96 to 103 atoms): 52 to 95 s each on 16 vCPUs (AMD EPYC).", "RPBE single point on a slab in our DFT code, with a search for lower electronic states, 2 runs (96 to 103 atoms): 39 to 83 s each on 16 vCPUs (AMD EPYC).", "searches for saddles and their ends with a learned potential, and not DFT (103 atoms): 22 s on one shared H100.", "rev-vdW-DF2 force constants of an adsorbate by finite differences in our DFT code, 2 runs (103 atoms): 615 to 991 s each on 16 vCPUs (AMD EPYC)."]}